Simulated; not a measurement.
{"formula": "Zr2Ni4AlSb", "space_group": "P-3m1", "property": "Bader charges", "method": {"name": "r²SCAN, with Bader's analysis of the density", "program": "our DFT code", "known_error": "In our tests on over 100 crystals, our DFT code's and VASP's mean charges of an element differed by 0.01 e in the median, and by about 0.3 e at most, in perchlorates, where our DFT code's match a calculation with all the electrons."}, "notes": ["Sites are numbered by element in the order of the structure's list, and are given only where an element's atoms differ by 0.05 e or more.", "A Bader charge is not an oxidation state: in a salt it's usually smaller, and in an alloy it also counts how the atoms share the space.", "Our own script averages the atoms' charges, and gives any maximum of the density on a bond between two like atoms of a non-metal or metalloid to those atoms.", "Electrons between the atoms, as in an electride, count as an atom's unless the density has a maximum there.", "The values leave out spin–orbit coupling."], "values": {"mean_charges_e": {"Zr": 1.63, "Ni": -1.12, "Al": 1.52, "Sb": -0.31}, "charges_of_unlike_sites_e": {"Ni1": -0.69, "Ni2": -1.55}, "mean_basin_volumes_Å3": {"Zr": 13.7, "Ni": 16.1, "Al": 8.5, "Sb": 21.0}}, "structure": {"cell": {"a": 4.138, "c": 8.188}, "sites": [["Zr", "2d", "1/3", "2/3", 0.2415], ["Ni", "2d", "1/3", "2/3", 0.6006], ["Ni", "2d", "1/3", "2/3", 0.9208], ["Al", "1a", 0, 0, 0], ["Sb", "1b", 0, 0, 0.5]], "relaxed_in": "r²SCAN", "starting_structure": "a calculated one from the Open Quantum Materials Database"}, "ground_state": {"method": "r²SCAN", "program": "our DFT code", "energy_above_hull_meV_per_atom": 25, "magnetic_order": "none"}, "run_times": {"this_property": ["Our DFT code, r²SCAN single point with Bader charges (8 atoms, 882 k-points): 36 s on 4 vCPUs (AMD EPYC)."]}}